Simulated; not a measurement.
{"formula": "YMg5Ir", "space_group": "Cmcm", "property": "electric field gradients and quadrupole couplings", "method": {"name": "r²SCAN", "program": "dft", "known_error": "These runs use's own PAW data, which differ from the ground state's."}, "notes": ["The gradients are for atoms at rest. Vzz is the tensor's principal value of largest size. A coupling is the size of eQVzz/h, for the isotope's tabulated quadrupole moment Q (Stone, IAEA, INDC(NDS)-0833, 2021). A site's number counts its element's sites in the structure's order.", "Spin–orbit coupling is left out, which can move the gradients at and beside Ir. In our tests it moved some heavy elements' by next to nothing, and Bi's in Bi₂Se₃ by over half."], "caution": "Some of these results are doubtful; see the notes after them.", "structure": {"cell": {"a": 4.268, "b": 10.018, "c": 14.235}, "sites": [["Y", "4c", 0, 0.112, 0.25], ["Mg", "4a", 0, 0, 0], ["Mg", "8f", 0, 0.2963, 0.5755], ["Mg", "8f", 0, 0.3967, 0.1439], ["Ir", "4c", 0, 0.813, 0.25]], "relaxed_in": "r²SCAN", "starting_structure": "a guess, made by putting other elements into another crystal's structure, and relaxing or resizing it with learned potentials"}, "values": {"sites": {"Y": {"Vzz_1e21_V_per_m2": 9.55, "asymmetry": 0.68}, "Mg1": {"Vzz_1e21_V_per_m2": 0.7, "asymmetry": 0.92, "isotope": "25Mg", "quadrupole_coupling_size_MHz": 3.37, "highest_NQR_line_MHz": 0.903}, "Mg2": {"Vzz_1e21_V_per_m2": -1.7, "asymmetry": 0.01, "isotope": "25Mg", "quadrupole_coupling_size_MHz": 8.18, "highest_NQR_line_MHz": 2.45}, "Mg3": {"Vzz_1e21_V_per_m2": 1.33, "asymmetry": 0.66, "isotope": "25Mg", "quadrupole_coupling_size_MHz": 6.39, "highest_NQR_line_MHz": 1.79}, "Ir": {"Vzz_1e21_V_per_m2": -10.6, "asymmetry": 0.99, "isotope": "191Ir", "quadrupole_coupling_size_MHz": 209, "highest_NQR_line_MHz": 121}}}, "ground_state": {"method": "r²SCAN", "program": "dft", "energy_above_hull_meV_per_atom": 3, "magnetic_order": "none"}, "notes_on_the_results": {"notes": ["At Ir, a coarser mesh of k-points changes the gradient by 5%.", "By Löwdin's projections in the DFT code, Ir's d orbitals hold 8.58 electrons, and dxy + dx²−y² − (dxz + dyz)/2 − dz² is −0.03, with z along the axis of Vzz. These counts move charge from anions to cations, so they compare only between sites with like neighbours, and to about 0.03 electron. A positive imbalance makes Vzz more positive, but uneven p orbitals, which aren't counted, often outweigh it.", "The gradient at Ir is less sure than the known error says.", "At Y, Mg1, Mg2 and Mg3, a coarser mesh of k-points may change the gradient by up to a quarter, or by 0.04 × 10²¹ V/m² where it is small.", "Where the asymmetry is near 1, Vzz's sign and axis say little."]}, "run_times": {"this_property": ["r²SCAN single point with electric field gradients (14 atoms, 768 k-points): 89 s on 4 vCPUs (Intel Xeon).", "r²SCAN single point with electric field gradients on a coarser k-mesh as a check (14 atoms, 324 k-points): 86 s on 4 vCPUs (Intel Xeon).", "r²SCAN single point (14 atoms, 324 k-points): 16 s on 16 vCPUs (AMD EPYC).", "Together these used 16 vCPU-minutes."]}}